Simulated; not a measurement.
{"formula": "ScCuAu", "space_group": "I4mm", "property": "surface energy and work function", "of": {"face": "(0 0 1)", "terminations": ["Sc, with Au at 1.43 Å beneath it as cut", "Cu, with Au at 1.40 Å beneath it as cut"]}, "method": {"name": "r²SCAN on a slab", "program": "dft", "known_error": "In our r²SCAN tests, work functions were 0.2 eV too low on average and up to 0.7 (37 faces of 16 crystals), and five elements' mean surface energies within 21% of measurement; compounds' are untested."}, "notes": ["The surface stress is rough: in our test on one face of a metal, it went from 0.8 to 1.9 N/m with the mesh and the thickness.", "The cut breaks 34.0 Sc–Cu (2.81 Å), 8.5 Cu–Au (2.84 Å) and 8.5 Sc–Au (2.81 Å) bonds per nm², for the two new faces together.", "The slab's two sides differ, so its energy and stress are their means, and any pair of numbers is in the order of the terminations.", "The slab is bare and stoichiometric. A learned potential (PET-OMat) chose its cut and starting positions, from which r²SCAN relaxed it, with its middle held. A reconstruction may have been missed, and no other thickness was tried.", "The values leave out spin–orbit coupling."], "values": {"mean_surface_energy_J_per_m2": 1.77, "work_function_eV": [3.35, 3.91], "mean_tensile_surface_stress_averaged_over_directions_N_per_m": 0.5, "outer_atoms_move_out_from_slab_middle_A": [{"Sc": -0.11}, {"Cu": -0.23}]}, "structure": {"cell": {"a": 3.431, "c": 8.479}, "sites": [["Sc", "2a", 0, 0, 0], ["Cu", "2a", 0, 0, 0.3335], ["Au", "2a", 0, 0, 0.6683]], "relaxed_in": "r²SCAN", "starting_structure": "a calculated one from the Open Quantum Materials Database", "slab": {"atoms": 12, "thickness_A": 17.0, "surface_cell": {"a": 3.43, "b": 3.43, "gamma": 90.0}}}, "ground_state": {"method": "r²SCAN", "program": "dft", "energy_above_hull_meV_per_atom": 9, "magnetic_order": "none"}, "notes_on_the_results": {"notes": ["Another cut of this face gives 1.84 J/m², as the mean of its two sides."]}, "run_times": {"this_property": ["The learned potential PET-OMat, first guess at the structure, which DFT may not use (3 atoms): 9 s on 4 vCPUs (Intel Xeon).", "The learned potential PET-OMat, screening and relaxations of candidate slabs, 3 runs (at most 112 atoms): from 18 s (1 face) to 93 s (12 faces) on 16 vCPUs, summing to 2.2 min.", "r²SCAN relaxation in a fixed cell, 4 runs (cell with vacuum): from 8 s (12 atoms, 121 k-points, 3 steps) to 45 s (15 atoms, 121 k-points, 4 steps) on 16 vCPUs, summing to 91 s.", "r²SCAN single point, 2 runs (cell with vacuum): 30 s (18 atoms, 144 k-points) and 59 s (15 atoms, 256 k-points) on 16 vCPUs (Intel Xeon).", "r²SCAN single point, 5 runs: from 30 s (3 atoms, 16×16×16 k-mesh) to 1.9 min (12 atoms, 256 k-points, cell with vacuum) on 4 vCPUs (Intel Xeon), summing to 6.2 min.", "Together these used 1.8 vCPU-hours.", "These runs were for 4 cuts of its faces together."]}}